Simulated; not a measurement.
{"series": "ZrBr2* → ZrBr* + Br*, on the clean faces of conductors", "what_changes": "the face", "about": "These values are gathered from the members' own records, and the series may have further members that aren't given here. A pair of members is compared in the methods that have both. The methods disagree on it if two put it in opposite orders, each by more than any stated margin, and it's otherwise too close to tell if one is within that margin. Signs are counted likewise. A percentage is null where the mean size is within the margin. Agreement between methods doesn't show that they're right.", "quantities": [{"quantity": "the reaction's energy, in eV", "methods_and_checks": ["Plane-wave PAW DFT. rev-vdW-DF2 made the structures and vibrations, from starts that learned potentials proposed, and r²SCAN+rVV10, optB88-vdW and RPBE are single points on those structures. optB88-vdW is close kin to rev-vdW-DF2, so their agreement shows little, and RPBE has no dispersion, so it binds large fragments too weakly. A star marks what is adsorbed. Each fragment is alone in its cell on a clean face, where a film that grows is crowded and rough. Energies are electronic, with no zero-point energy unless they say so. Against 9 binding energies of H, O and small molecules on Ru, Rh and Ir, derived from measurements, the mean absolute error was 0.33 eV (29% of the mean size) in rev-vdW-DF2, 0.49 (43%) in r²SCAN+rVV10, 0.33 (29%) in optB88-vdW and 0.29 (25%) in RPBE. In rev-vdW-DF2, all of them were too strong. RPBE's error is mostly that of NH₃ and two alkanes, which it binds too weakly or not at all. In rev-vdW-DF2, 7 differences between them of over 0.2 eV (0.61 on average) were 25% off, and 100% had the right sign. So rev-vdW-DF2 missed our pass mark (0.2 eV and 25%, with differences under 50% off and 85% right in sign). Trends between faces are barely tested. No measured case had a halogen, a precursor or a large ligand, or was on Mo or a compound. In all 26 whole reactions that were checked against tabulated enthalpies (of metal halides, carbonyls and RuO₄), all four methods put the way from the gaseous precursor to the film too far uphill, by a mean 1.6 to 1.9 eV a molecule (47% to 57% of the mean size). Their spread doesn't show this error, and how it's shared among the steps is unknown."], "members": [{"member": "D0₂₃-ZrAl₃(110)", "rev-vdW-DF2": 0.09, "r²SCAN+rVV10": 0.1, "optB88-vdW": 0.09, "RPBE": -0.03}, {"member": "ZrSi₂(021)", "rev-vdW-DF2": 0.05, "r²SCAN+rVV10": 0.0, "optB88-vdW": 0.07, "RPBE": 0.0}], "agreement": {"margin": 0.05, "all methods but RPBE": {"on_each_member's_sign": {"agree": 1, "disagree": 0, "too_close_to_tell": 1}, "on_each_pair's_order": {"agree": 0, "disagree": 0, "too_close_to_tell": 1}}, "all methods": {"on_each_member's_sign": {"agree": 0, "disagree": 0, "too_close_to_tell": 2}, "on_each_pair's_order": {"agree": 0, "disagree": 0, "too_close_to_tell": 1}}, "r²SCAN+rVV10 against rev-vdW-DF2": {"on_each_member's_sign": {"agree": 1, "disagree": 0, "too_close_to_tell": 1}, "on_each_pair's_order": {"agree": 0, "disagree": 0, "too_close_to_tell": 1}, "mean_difference": -0.02, "mean_absolute_difference_as_percent_of_the_mean_size": 42.9, "mean_absolute_difference_in_changes_between_members_as_percent_of_their_mean_size": null}, "optB88-vdW against rev-vdW-DF2": {"on_each_member's_sign": {"agree": 1, "disagree": 0, "too_close_to_tell": 1}, "on_each_pair's_order": {"agree": 0, "disagree": 0, "too_close_to_tell": 1}, "mean_difference": 0.01, "mean_absolute_difference_as_percent_of_the_mean_size": 14.3, "mean_absolute_difference_in_changes_between_members_as_percent_of_their_mean_size": null}, "RPBE against rev-vdW-DF2": {"on_each_member's_sign": {"agree": 0, "disagree": 0, "too_close_to_tell": 2}, "on_each_pair's_order": {"agree": 0, "disagree": 0, "too_close_to_tell": 1}, "mean_difference": -0.085, "mean_absolute_difference_as_percent_of_the_mean_size": 121.4, "mean_absolute_difference_in_changes_between_members_as_percent_of_their_mean_size": null}}}, {"quantity": "the barrier, as the rise from the reactants to the highest of them, the top and the products, in eV", "methods_and_checks": ["Plane-wave PAW DFT. rev-vdW-DF2 made the structures and vibrations, from starts that learned potentials proposed, and r²SCAN+rVV10, optB88-vdW and RPBE are single points on those structures. optB88-vdW is close kin to rev-vdW-DF2, so their agreement shows little, and RPBE has no dispersion, so it binds large fragments too weakly. A star marks what is adsorbed. Each fragment is alone in its cell on a clean face, where a film that grows is crowded and rough. Energies are electronic, with no zero-point energy unless they say so. Against 15 barriers of small molecules on Ru, Rh, Ir and NiAl, derived from measurements (three are those of functionals that match molecular beams, one of them RPBE), the mean absolute error was 0.41 eV (46% of the mean size) in rev-vdW-DF2, 0.50 (55%) in r²SCAN+rVV10, 0.35 (39%) in optB88-vdW and 0.16 (18%) in RPBE. On average rev-vdW-DF2 put the 7 from the gas 0.56 eV (77%) too low, the 5 splittings on the surface 0.29 eV (31%) too low and the 3 recombinations 0.28 eV (22%) too high. In rev-vdW-DF2, 29 differences between them of over 0.2 eV (0.87 on average) were 58% off, and 86% had the right sign. So rev-vdW-DF2 missed our pass mark (0.2 eV and 25%, with differences under 50% off and 85% right in sign). RPBE met it. Trends between faces are barely tested. No measured case had a halogen, a precursor or a large ligand, or was on Mo or a silicide. In all 26 whole reactions that were checked against tabulated enthalpies (of metal halides, carbonyls and RuO₄), all four methods put the way from the gaseous precursor to the film too far uphill, by a mean 1.6 to 1.9 eV a molecule (47% to 57% of the mean size). Their spread doesn't show this error, and how it's shared among the steps is unknown."], "members": [{"member": "D0₂₃-ZrAl₃(110)", "note": "On a rigid slab the saddle has no imaginary mode, so its lowest one is left out of the rates.", "rev-vdW-DF2": 0.6, "r²SCAN+rVV10": 0.68, "optB88-vdW": 0.59, "RPBE": 0.53}, {"member": "ZrSi₂(021)", "rev-vdW-DF2": 0.73, "r²SCAN+rVV10": 0.84, "optB88-vdW": 0.74, "RPBE": 0.77}], "agreement": {"margin": 0.05, "all methods but RPBE": {"on_each_member's_sign": {"agree": 2, "disagree": 0}, "on_each_pair's_order": {"agree": 1, "disagree": 0}}, "all methods": {"on_each_member's_sign": {"agree": 2, "disagree": 0}, "on_each_pair's_order": {"agree": 1, "disagree": 0}}, "r²SCAN+rVV10 against rev-vdW-DF2": {"on_each_member's_sign": {"agree": 2, "disagree": 0}, "on_each_pair's_order": {"agree": 1, "disagree": 0}, "mean_difference": 0.095, "mean_absolute_difference_as_percent_of_the_mean_size": 14.3, "mean_absolute_difference_in_changes_between_members_as_percent_of_their_mean_size": 23.1}, "optB88-vdW against rev-vdW-DF2": {"on_each_member's_sign": {"agree": 2, "disagree": 0}, "on_each_pair's_order": {"agree": 1, "disagree": 0}, "mean_difference": 0.0, "mean_absolute_difference_as_percent_of_the_mean_size": 1.5, "mean_absolute_difference_in_changes_between_members_as_percent_of_their_mean_size": 15.4}, "RPBE against rev-vdW-DF2": {"on_each_member's_sign": {"agree": 2, "disagree": 0}, "on_each_pair's_order": {"agree": 1, "disagree": 0}, "mean_difference": -0.015, "mean_absolute_difference_as_percent_of_the_mean_size": 8.3, "mean_absolute_difference_in_changes_between_members_as_percent_of_their_mean_size": 84.6}}}]}